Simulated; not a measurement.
{"formula": "CdP2", "space_group": "P4_32_12", "property": "relaxed structure and formation energy", "method": {"name": "r²SCAN", "program": "dft", "known_error": "On compounds other than oxides and halides in our tests, it missed measured formation enthalpies by 0.06 eV per atom and volumes by 1.6% on average. Its competing phases and elements may have used any of our builds. Put on one zero, their energies agreed within 0.13 meV per atom in nine of ten, but about one magnetic run in fifty ended in another state."}, "notes": ["A learned potential took the relaxation's first steps, and DFT finished it. No distortion of lower symmetry was looked for, except any that an order of spins or orbitals brings, so the crystal may be unstable against one.", "The hull is built from a list of measured and predicted phases of these elements, in the same method. Most of those were relaxed by a learned potential and then loosely by DFT, which in a few left the potential's cell as it was.", "A label such as P1 counts that element's sites, in the structure's order.", "The formation energy is relative to hcp Cd and black P (measured enthalpies usually start from red P or else from white P, which lies higher).", "The gap in r²SCAN is typically 20 to 30% too narrow, by our tests."], "values": {"formation_energy_eV_per_atom": -0.203, "energy_above_hull_meV_per_atom": 0, "cohesive_energy_eV_per_atom": 2.82, "band_gap_eV": 1.66, "gap_is_direct": false, "least_direct_gap_eV": 1.8, "density_g_per_cm3": 4.13, "volume_Å3_per_atom": 23.37, "magnetic_order": "none", "dimensions_of_bonding": 3, "is_polar": false, "nearest_neighbours_Å": {"P–P": 2.17, "Cd–P": 2.55}, "neighbours": {"Cd": "4 P (1 at 2.55 and 3 at 2.60 Å) [CdP₄ tetrahedron, angles 98 to 125°]", "P1": "2 P at 2.17 and 2.22 Å (111° apart) and 2 Cd at 2.60 Å", "P2": "2 P at 2.17 and 2.22 Å (110° apart) and 2 Cd at 2.55 and 2.60 Å"}, "lowest_mixture_of_other_formulas": [{"formula": "Cd7P10", "space_group": "Fdd2", "share_of_atoms": 0.63, "formation_energy_eV_per_atom": -0.167, "structure_is_from": "the Materials Project"}, {"formula": "CdP4", "space_group": "P2_1/c", "share_of_atoms": 0.37, "formation_energy_eV_per_atom": -0.142, "structure_is_from": "the Materials Project"}], "energy_above_that_mixture_meV_per_atom": -46}, "measured": ["Measured: band gap 2.02 eV (single crystal, 293 K).", "Measured: band gap 2.06 eV (single crystal, 300 K).", "Measured on CdP2 (α, Pna21): density 4.19 g/cm³ (single crystal, directly measured density).", "Measured: volume 23.04 Å³/atom (diffraction)."], "structure": {"cell": {"a": 5.317, "c": 19.838}, "sites": [["Cd", "8b", 0.1264, 0.3477, 0.2016], ["P", "8b", 0.0202, 0.0231, 0.626], ["P", "8b", 0.1925, 0.7147, 0.4348]], "relaxed_in": "r²SCAN", "before_relaxation": {"source": "a calculated one from the Materials Project", "space_group": "P4_32_12", "cell": {"a": 5.316, "c": 19.846}, "sites": [["Cd", "8b", 0.127, 0.3465, 0.2016], ["P", "8b", 0.0197, 0.0243, 0.626], ["P", "8b", 0.1925, 0.7142, 0.4345]]}}, "notes_on_the_results": {"notes": ["Through its 4 P, Cd shares corners with 4 Cd (Cd–P–Cd 107 to 110°).", "Another structure of this formula, a measured one (COD 2106966) in space group Pna2_1, lies 1 meV per atom above the crystal, which counts as a tie, and has nearly the same volume.", "The relaxed crystal is itself among the listed phases, one from the Materials Project, and the Materials Project or the COD lists a sample in its space group.", "No moments survive from a start with parallel spins.", "The band gap is indirect, from a point near k = (0.27, 0.27, 0) to a point near k = (0.07, 0.07, 0). The least direct gap lies at a point near k = (0.04, 0.04, 0). Here k is in the reciprocal axes of the conventional cell."]}, "run_times": {"relaxation_and_ground_state": ["r²SCAN single point, 2 runs (24 atoms): 24 s (18 k-points, spin-polarised) and 28 s (64 k-points) on 4 vCPUs (AMD EPYC).", "r²SCAN relaxation (24 atoms, 18 k-points, 5 steps): 24 s on 4 vCPUs (AMD EPYC).", "r²SCAN single point with band energies, 2 runs (24 atoms, 18 k-points): 13 s (bands at 15 k-points) and 16 s (bands at 24 k-points) on 16 vCPUs (AMD EPYC).", "r²SCAN single point with band energies, 2 runs (24 atoms, 18 k-points, bands at 10 k-points): 25 to 30 s each on 4 vCPUs (AMD EPYC).", "Together these used 16 vCPU-minutes."]}}